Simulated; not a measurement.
{"formula": "Ra2AsBr", "space_group": "R-3m", "property": "spin–orbit splittings at the band edges", "method": {"name": "r²SCAN with spin–orbit coupling", "program": "dft", "known_error": "In our tests on 11 semiconductors with no atom heavier than tellurium, r²SCAN's split-off energies were typically 5% under the measured ones (in Carrier and Wei, arXiv:cond-mat/0403409), while its gaps are usually too narrow, and its spin splittings have had only one test against measurement (Sakano et al., arXiv:1205.3005)."}, "notes": ["The bands, and so the gap, were made self-consistent with spin–orbit coupling, with no atom moved.", "The crystal has an inversion, which with time reversal keeps every level twofold, so no band's spins are split.", "Coordinates of k are in the reciprocal axes of the conventional cell.", "The remaining notes are on the crystal's structure and ground state.", "Nearly all the compounds of Ra from which the hull is built are copies of like elements' compounds, so a missing competing phase is likelier than usual.", "The gap in r²SCAN+rVV10 is typically 20 to 30% too narrow, by our tests."], "structure": {"cell": {"a": 4.906, "c": 23.971}, "sites": [["Ra", "6c", 0, 0, 0.2598], ["As", "3a", 0, 0, 0], ["Br", "3b", 0, 0, 0.5]], "relaxed_in": "r²SCAN+rVV10", "starting_structure": "a guess, made by putting other elements into another crystal's structure, with its cell estimated from like compounds, by learned potentials and a fit to DFT's volumes"}, "values": {"r²SCAN_gap_without_the_coupling_eV": 1.46, "r²SCAN_gap_with_the_coupling_eV": 1.36, "valence_top_at": "zone-boundary point k = (0, 0.5, 1)", "conduction_bottom_at": "zone-boundary point k = (0, 0.5, 1)", "valence_spin_splitting_meV": 0, "valence_spin_splitting_coefficient_α_eV_Å": 0, "conduction_spin_splitting_meV": 0, "conduction_spin_splitting_coefficient_α_eV_Å": 0}, "ground_state": {"method": "r²SCAN+rVV10", "program": "dft", "energy_above_hull_meV_per_atom": 0, "magnetic_order": "none"}, "notes_on_the_results": {"notes": ["Without the coupling, neither edge is a threefold level that lies clear of the other bands, so no split-off energy is given."]}, "run_times": {"this_property": ["r²SCAN single point, 2 runs (4 atoms): 6 s (64 k-points) and 11 s (256 k-points) on 4 vCPUs (Intel Xeon).", "r²SCAN single point with band energies, 3 runs (4 atoms, 64 k-points): from 5 s (bands at 33 k-points) to 6 s (bands at 56 k-points) on 4 vCPUs (AMD EPYC), summing to 16 s.", "r²SCAN+SOC single point with band energies (4 atoms, 64 k-points, with a search for the band edges over many further k-points): 45 s on 16 vCPUs (Intel Xeon).", "Together these used 14 vCPU-minutes."]}}